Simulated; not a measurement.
{"formula": "ScCo2", "space_group": "Fd-3m", "property": "phonon-limited electrical resistivity", "method": {"name": "An attempt at harmonic phonons and their coupling to each spin's electrons by linear response in PBEsol, without spin–orbit coupling, and then at the Boltzmann equation with the spins held as they came out, whose result our own script scales to the converged plasma energies", "program": "dft"}, "notes": ["Magnons and disorder of the spins are left out. They add to the resistivity and mix the two spins' currents, the more so the nearer the ordering temperature is, which isn't calculated here.", "These numbers are for spins that are held in order, which can itself make directions differ. If the real crystal orders only below 300 K, or not at all, then at 300 K its current isn't polarised, and any disordered moments may scatter more than the phonons do.", "It's in PBEsol since the DFT code's linear response in r²SCAN doesn't take magnets.", "The remaining notes are on the crystal's structure and ground state.", "r²SCAN can give a metal moments that are too large, or that the real one lacks, and can choose the wrong order."], "caution": "Some of these results are doubtful; see the notes after them.", "structure": {"origin_choice": 2, "cell": {"a": 6.897}, "sites": [["Sc", "8a", 0.125, 0.125, 0.125], ["Co", "16d", 0.5, 0.5, 0.5]], "relaxed_in": "r²SCAN", "starting_structure": "a measured one from the Crystallography Open Database"}, "values": {"resistivity_300K_microohm_cm": null}, "ground_state": {"method": "r²SCAN", "program": "dft", "energy_above_hull_meV_per_atom": 0, "magnetic_order": "ferromagnetic"}, "notes_on_the_results": {"notes": ["No value is given. PBEsol loses or turns 43% of its moments, so the response would be of another state than the ground state's. Either state may be the real one.", "The run's numbers follow all the same. They may be far off.", "The DFT code relaxed the crystal again in PBEsol, starting from the ground state's magnetic order, where its volume is 5.0% smaller. The moments within its atoms' spheres are 44% below the ground state's, and its net moment is 1.44 μB per formula unit, against the ground state's 2.10. Linear response gave its harmonic phonons and their coupling to each spin's electrons, on a mesh that stands for a supercell 12 Å wide.", "With the spins held as they came out, the Boltzmann equation gives a perfect crystal 43.4 μΩ cm from phonons at 300 K. The mean free path, weighted by the current, is 3.39 nm.", "Carriers, in PBEsol: those of the majority spin have a plasma energy of 2.96 eV and 0.78 states per eV per atom, with λ = 0.56 and λ_tr = 0.56. Those of the minority have a plasma energy of 1.47 eV and 0.58 states per eV per atom, with λ = 0.41 and λ_tr = 0.40. λ_tr counts each collision by how much it turns the current.", "By Ziman's formula, each spin's conductivity goes as its plasma energy squared over λ_tr. If only phonons scatter, and no collision flips a spin, the current's spin polarisation is then +49%.", "By Drude's formula, the resistivity is scaled from the plasma energies on the Fermi surface's mesh to the converged ones. On half as many points along each axis of that mesh, it differs by 1%. For a spin that carries much of the current, the density of states on the mesh for the Fermi surface is 14% above the converged one, so λ is probably about as much too high. The phonons' own mesh wasn't refined. At q = (0.5, 0.5, 0.5) in the reciprocal axes of the cell that is given, where a distortion would double the primitive cell, the phonons are merely interpolated, so an instability there could be missed."], "on_the_method": {"known_error": "It leaves out magnons and disorder of the spins, and in our tests it gave 0.24 to 0.79 times the measured resistivities of seven magnets that are ordered at 300 K, and Fe's current a polarisation of 21%, against 77% measured in a film (arXiv:2412.20531). Those runs had passed the checks that this one failed."}}, "run_times": {"this_property": ["PBEsol single point, 2 runs (6 atoms, spin-polarised): 11 s (5×5×5 k-mesh) and 18 s (11×11×11 k-mesh) on 4 vCPUs (AMD EPYC).", "PBEsol relaxation (6 atoms, 8×8×8 k-mesh, spin-polarised, 5 steps): 22 s on 4 vCPUs (AMD EPYC).", "PBEsol DFPT electron–phonon coupling with its ground state and Boltzmann resistivity (6 atoms, 432 k-points, 16-point q-mesh, 16,000-point fine k- and q-mesh, spin-polarised): 33 min on 16 vCPUs (AMD EPYC).", "Together these used 8.9 vCPU-hours."]}}